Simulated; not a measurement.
{"material": "amorphous Si₆₇N₃₃ at 2.327 g/cm³", "nominal_atomic_percent": {"N": 33.0, "Si": 67.0}, "how_its_cells_were_made": "Learned potentials (NEPs) cooled 6 melts of about 100 atoms (starting temperature 3100 to 3600 K) at 5.5 to 95 K/ps, at the stated density. Of several coolings of each, the amorphous one of lowest energy was annealed by the learned potential PET-MAD. The amorphous ones were 6 from NEP89. VASP, in r²SCAN+rVV10 without spin, then relaxed each glass's atoms at 0 K. Springs hindered gas molecules from forming while it was hot. The density is an input. So fast a quench leaves far more dangling bonds than a real film has, and the composition may really crystallise or unmix.", "cell": "Number 5 of 6. One cell's values scatter about the glass's.", "atoms_in_the_cell": {"N": 32, "Si": 65}, "structure": {"method": "A learned potential's quench, last relaxed in r²SCAN+rVV10 by our DFT code.", "cubic_cell_side_angstrom": 11.751, "positions_angstrom": {"N": [[7.95, 1.59, 3.82], [11.45, 7.93, 3.46], [11.37, 10.62, 6.97], [1.38, 8.5, 7.87], [2.62, 6.12, 11.47], [1.29, 9.97, 2.26], [4.12, 10.75, 2.12], [10.2, 6.17, 1.58], [6.38, 11.38, 3.76], [7.35, 6.32, 2.73], [1.02, 10.05, 10.97], [6.26, 1.6, 1.53], [8.7, 8.52, 3.85], [3.11, 8.9, 0.35], [1.34, 9.59, 5.12], [9.62, 5.95, 4.34], [3.64, 7.81, 9.54], [3.19, 10.53, 8.92], [10.08, 9.09, 1.52], [3.1, 11.69, 11.47], [4.28, 9.67, 4.63], [0.95, 0.45, 9.28], [6.16, 8.83, 2.48], [10.6, 10.44, 4.07], [6.22, 7.67, 5.09], [5.19, 7.09, 0.2], [5.6, 9.92, 11.66], [4.17, 8.28, 7.14], [8.41, 4.09, 2.37], [10.87, 7.92, 6.15], [8.46, 11.2, 1.97], [0.57, 7.73, 0.69]], "Si": [[0.82, 3.64, 1.9], [3.01, 8.9, 8.35], [8.71, 11.39, 0.21], [10.13, 7.61, 4.57], [5.82, 5.45, 11.68], [2.51, 11.23, 2.66], [7.94, 7.87, 11.05], [8.99, 5.7, 2.73], [4.93, 8.48, 5.63], [9.03, 2.91, 3.51], [0.92, 6.47, 11.26], [5.31, 2.82, 2.63], [0.41, 9.12, 6.55], [2.07, 11.16, 10.15], [10.73, 3.23, 8.72], [11.31, 4.58, 6.82], [3.47, 0.69, 6.22], [7.54, 4.7, 6.71], [6.65, 11.03, 10.82], [6.33, 1.53, 11.42], [11.57, 1.61, 5.18], [9.68, 3.9, 10.8], [10.39, 11.3, 5.64], [1.91, 4.52, 6.01], [3.65, 7.51, 11.26], [7.27, 0.56, 2.59], [11.27, 11.34, 8.6], [11.18, 2.11, 2.97], [3.75, 4.87, 7.68], [11.34, 9.54, 10.1], [10.58, 6.74, 7.47], [6.75, 4.75, 2.13], [0.05, 1.64, 0.71], [8.29, 6.37, 8.13], [9.47, 4.45, 5.29], [1.67, 2.2, 6.49], [0.35, 9.52, 3.67], [6.89, 8.11, 8.88], [6.19, 8.45, 0.74], [9.34, 9.89, 2.88], [7.96, 5.58, 10.41], [9.65, 9.36, 11.6], [4.04, 10.37, 0.45], [5.27, 10.14, 3.24], [4.47, 11.61, 8.25], [9.45, 1.2, 8.58], [3.18, 3.13, 1.49], [6.91, 0.79, 5.02], [6.68, 10.52, 8.42], [4.95, 2.01, 9.35], [11.02, 7.67, 1.81], [5.57, 3.45, 7.11], [3.05, 3.38, 9.46], [3.52, 4.6, 11.41], [4.72, 7.08, 8.37], [1.45, 9.2, 0.69], [7.07, 7.81, 3.62], [0.32, 7.6, 9.07], [2.78, 10.6, 4.9], [1.1, 2.14, 8.79], [11.13, 4.99, 0.6], [5.07, 2.13, 5.15], [2.32, 1.04, 0.93], [8.67, 1.73, 10.86], [8.23, 11.73, 6.86]]}}, "density": {"method": "It's an input.", "g_per_cm3": 2.33}, "pressure": {"method": "The static pressure at that density, in r²SCAN+rVV10 by our DFT code.", "known_error": "It was within 1.5 GPa of VASP's in 19 films. It depends on the quench, and isn't a prediction of a deposited film's stress.", "gpa": -4.9}, "thermal_conductivity": {"method": "Calculated by the harmonic theory of Allen and Feldman, in r²SCAN+rVV10 without spin, by our plane-wave PAW DFT code. That relaxed the cell's atoms again at its volume, to 0.003 eV/Å, and found its force constants by perturbation theory, at 500 eV and the k-point (¼, ¼, ¼). They were interpolated to 4×4×4 wavevectors. The long-ranged forces of the Born charges are left out in this cell, where the filled and empty levels at that k-point, which may be a defect's, lie within 0.5 eV, and the levels there are smeared by 0.05 eV. A mode's diffusivity sums its couplings to the others by the heat flux, and we gave that sum's delta function a Gaussian's standard deviation of 1.4 meV, which is four spacings of the lower half of the modes. The modes have Bose–Einstein statistics, and the structure is frozen at every temperature. Anharmonicity, the long free paths of sound waves, any electrons' heat and a film's interfaces are left out.", "known_error": "It failed its check, and can read far too low. For 17 films of silicon nitride, silicon and carbon at room temperature, it gave a median 0.7 of the measured value, and 0.4 to 1.0 for eight in ten. It told them apart no better than one constant does. Hydrogenated silicon came out at a third of the measured value, and a bulk diamond-like carbon at under a tenth. Three carbon films read 0.8 to 1.5 at room temperature, and 0.4 to 0.9 at 100 K.", "cautions": ["Some of these results are doubtful; see the notes after them."], "at_300_k_w_per_m_k": 0.805, "along_x_y_and_z_at_300_k_w_per_m_k": [0.862, 0.722, 0.83], "by_temperature_w_per_m_k": {"100 K": 0.406, "150 K": 0.579, "200 K": 0.688, "250 K": 0.758, "300 K": 0.805, "400 K": 0.86, "500 K": 0.889, "600 K": 0.907}, "notes_on_the_results": {"cautions": ["In this cell, halving or doubling the Gaussian changes the value at 100 K by 12%."]}}, "notes_on_the_results": {"remarks": ["The cells that count have small voids, as 2% of their volume lies over 2.5 Å from any atom."]}, "run_times": ["r²SCAN+rVV10 relaxation, perturbation theory and Allen–Feldman sums in our DFT code (97 atoms): 703 s on 16 vCPUs (AMD EPYC)."]}